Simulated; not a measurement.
{"formula": "Cu2MnAl", "space_group": "Fm-3m", "property": "relaxed structure and ground state", "method": {"name": "PBEsol", "program": "dft", "in_general": "The crystal is relaxed with density functional theory in a plane-wave PAW code, using PBEsol, a GGA functional, with spin. DFT starts from a learned potential's guess (PET-MAD or PET-OMat) where that lies near the starting structure, and from the starting structure too where the guess goes far. A few collinear magnetic orders are tried wherever a moment survives, and the relaxation keeps the starting symmetry unless such an order lowers it. All this is at 0 K, for perfectly ordered crystals, without zero-point energy, spin–orbit coupling, a Hubbard U or long-range dispersion forces."}, "values": {"volume_Å3_per_atom": 12.46, "density_g_per_cm3": 6.96, "formation_energy_eV_per_atom": -0.079, "band_gap_eV": 0.0, "magnetic_order": "ferromagnetic", "net_spin_moment_μB_per_formula_unit": 3.42, "largest_atomic_spin_moment_μB": 3.24}, "structure": {"cell": {"a": 5.842}, "sites": [["Cu", "8c", 0.25, 0.25, 0.25], ["Mn", "4a", 0, 0, 0], ["Al", "4b", 0.5, 0.5, 0.5]], "relaxed_in": "PBEsol", "starting_structure": "a measured one from the Crystallography Open Database", "before_relaxation": {"space_group": "Fm-3m", "cell": {"a": 5.95}, "sites": [["Cu", "8c", 0.25, 0.25, 0.25], ["Mn", "4a", 0, 0, 0], ["Al", "4b", 0.5, 0.5, 0.5]]}}, "measured": ["Measured at an unlisted temperature: a = 5.950 Å (Wyckoff, The Structure of Crystals, second edition, 1931; COD 5910083). Cells that old were often given in kX units, and so may be 0.2% too short. The relaxed volume is 5.3% smaller."], "notes_on_the_results": {"notes": ["Relaxed Cu₂MnAl: space group Fm-3m, 4 atoms in the primitive cell, 12.46 Å³ per atom, 6.96 g/cm³", "Neighbours: Cu has 4 Mn at 2.53 Å, 4 Al at 2.53 Å and 6 Cu at 2.92 Å. Mn has 8 Cu at 2.53 Å and 6 Al at 2.92 Å. Al has 8 Cu at 2.53 Å and 6 Mn at 2.92 Å.", "Formation energy: −0.079 eV per atom, from fcc Cu (space group Fm-3m), α-Mn (space group I-43m, taken as ferrimagnetic, unlike the real metal) and fcc Al (space group Fm-3m).", "Magnetism: ferromagnetic, with a net moment of 3.42 μB per formula unit (μ₀M = 0.800 T). The moments within atomic spheres, whose radii are about 0.4 of each atom's shortest bond and so grow with it, are Cu 0.06, Mn 3.24, Al −0.05 μB.", "This is the lowest state found from five collinear starts. On the structure relaxed from parallel spins, rougher runs with fewer k-points give the states these energies in meV per Mn, by the share of Mn–Mn pairs that are opposed: parallel, 0; 1/3 at 4.13 Å and 1/3 at 5.84 Å, +59; 2/3 at 4.13 Å and none at 5.84 Å, +133; half at 4.13 Å and all at 5.84 Å, +192. With each relaxed and with the full k-points, the best other state of short period lies 119 meV per Mn higher. An order that turns over less often, as with two layers up and two down, or unevenly, as with one spin in four, lies closer to parallel spins, at +59 meV per Mn in the rougher runs, but isn't counted as the best other state. The list leaves out further states, from +216 up.", "Band gap (PBEsol): none, so it is a metal. The density of states at the Fermi level, averaged over about 0.1 eV, is 0.33 per eV per atom. Its spin polarisation is 3%, in favour of the majority spin."]}, "run_times": {"this_calculation": ["PBEsol single point, 8 runs (spin-polarised): from 3 s (4 atoms, 6×6×6 k-mesh) to 14 s (16 atoms, 216 k-points, light settings) on 4 vCPUs (AMD EPYC), summing to 66 s.", "PBEsol relaxation, 3 runs (spin-polarised, 5 steps): from 4 s (4 atoms, 9×9×9 k-mesh) to 14 s (4 atoms, 16×16×16 k-mesh) on 4 vCPUs (AMD EPYC), summing to 27 s.", "PBEsol single point with band energies (4 atoms, 16×16×16 k-mesh, bands at 145 k-points, spin-polarised): 6 s on 4 vCPUs (AMD EPYC).", "Together these used 6.6 vCPU-minutes."]}}